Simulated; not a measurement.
{"formula": "Ca2CuAu3Ga4", "space_group": "P-4m2", "property": "Bader charges", "method": {"name": "r²SCAN, with Bader's analysis of the density", "program": "our DFT code", "known_error": "In our tests on over 100 crystals, our DFT code's and VASP's mean charges of an element differed by 0.01 e in the median, and by about 0.3 e at most, in perchlorates, where our DFT code's match a calculation with all the electrons."}, "notes": ["Sites are numbered by element in the order of the structure's list, and are given only where an element's atoms differ by 0.05 e or more.", "A Bader charge is not an oxidation state: in a salt it's usually smaller, and in an alloy it also counts how the atoms share the space.", "Our own script averages the atoms' charges, and gives any maximum of the density on a bond between two like atoms of a non-metal or metalloid to those atoms.", "Electrons between the atoms, as in an electride, count as an atom's unless the density has a maximum there.", "The values leave out spin–orbit coupling."], "values": {"mean_charges_e": {"Ca": 1.45, "Cu": -0.25, "Au": -1.24, "Ga": 0.26}, "charges_of_unlike_sites_e": {"Au1": -1.07, "Au2": -1.32, "Ga1": 0.37, "Ga2": 0.38, "Ga3": 0.15}, "mean_basin_volumes_Å3": {"Ca": 14.3, "Cu": 17.1, "Au": 27.4, "Ga": 17.0}}, "structure": {"cell": {"a": 4.267, "c": 10.756}, "sites": [["Ca", "2g", 0, 0.5, 0.2446], ["Cu", "1a", 0, 0, 0], ["Au", "1b", 0.5, 0.5, 0], ["Au", "2g", 0, 0.5, 0.6402], ["Ga", "1c", 0.5, 0.5, 0.5], ["Ga", "1d", 0, 0, 0.5], ["Ga", "2g", 0, 0.5, 0.8752]], "relaxed_in": "r²SCAN", "starting_structure": "a calculated one from the Alexandria database"}, "ground_state": {"method": "r²SCAN", "program": "our DFT code", "energy_above_hull_meV_per_atom": 21, "magnetic_order": "none"}, "run_times": {"this_property": ["Our DFT code, r²SCAN single point with Bader charges (10 atoms, 432 k-points): 47 s on 4 vCPUs (AMD EPYC)."]}}